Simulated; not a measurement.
{"formula": "Ba2MgBiSb", "space_group": "Cmc2_1", "property": "point defect", "of": {"defect": "Bi vacancy"}, "method": {"name": "DD-RSH-CAM supercell at one k-point, with the atoms held where r²SCAN+rVV10 left them after a search in PBEsol, and corrected for its size", "program": "Our DFT code for the hybrid's energies, with VASP 6.6.1 for the search and the defect's orbitals, our DFT code for the band gap and the permittivities, and pydefect 0.10.1 for the correction", "known_error": "Seven anion vacancies' levels were 0.2 eV from measured ones on average. Those checks against measurement, and any on this hybrid's levels in the notes, took its energies from VASP, and weren't repeated with our DFT code's, which are used here."}, "notes": ["Charges from +3 to −1 were calculated, in a supercell of 50 atoms whose images lie 12.8 Å apart. There, at one mean-value k-point, away from Γ, VASP relaxed eleven defect structures with PBEsol, and then, with r²SCAN+rVV10, the best at each charge that the defect held. A relaxation stops, often at its first step in the second functional, once it is predicted to gain under 4 meV more in the first or 8 meV in the second, and that gain is counted. One that runs out of steps may have up to 50 meV left. The size correction (after Kumagai and Oba) uses a static permittivity of 15.3 to 15.9 by axis.", "The remaining notes are on the crystal's structure and ground state.", "The ground state's two gaps alone don't show whether spin–orbit coupling has inverted the bands.", "Without spin–orbit coupling, the gap in r²SCAN+rVV10 of a compound of Pb, Bi or Po can be far wider than the real one, as it is in PbTe and Bi₂Te₃.", "With spin–orbit coupling a gap in r²SCAN+rVV10 is usually too narrow, unless the bands are inverted, so it needn't be nearer the real one than the gap without."], "caution": "Some of these results are doubtful; see the notes after them.", "structure": {"cell": {"a": 4.957, "b": 18.597, "c": 8.423}, "sites": [["Ba", "4a", 0, 0.033, 0], ["Ba", "4a", 0, 0.2022, 0.3171], ["Mg", "4a", 0, 0.4085, 0.145], ["Bi", "4a", 0, 0.1693, 0.7258], ["Sb", "4a", 0, 0.44, 0.7946]], "relaxed_in": "r²SCAN+rVV10", "starting_structure": "a calculated one from the Open Quantum Materials Database"}, "values": {"host_band_gap_eV": 1.25, "stable_charges": [2, 1, 0], "transition_levels": [{"charges": "+2/+1", "above_valence_band_eV": null, "below_conduction_band_eV": null}, {"charges": "+1/0", "above_valence_band_eV": 1.04, "below_conduction_band_eV": 0.21}]}, "ground_state": {"method": "r²SCAN+rVV10", "program": "our DFT code", "energy_above_hull_meV_per_atom": 5, "magnetic_order": "none"}, "notes_on_the_results": {"notes": ["VASP then ran DD-RSH-CAM on four of the defect's structures and on the perfect cell, with the atoms held. Those are the states that were stable in r²SCAN or might become so, and the hybrid hasn't tested any other charge. The valence-band top is the perfect cell's highest level, moved by r²SCAN's step from its k-point to the true top, and the gap of 1.3 eV is DD-RSH-CAM's by our DFT code. These values leave out spin–orbit coupling, which narrows the ground state's gap by 0.30 eV. DD-RSH-CAM's share of exact exchange falls from 100% at short range to 11% at long range, which is the inverse of the crystal's electronic permittivity, and is half way between at 0.4 Å. Our DFT code then ran each of VASP's DD-RSH-CAM supercells again, with its own PAW files, starting from VASP's spins, and sought no other spin. The hybrid's energies and forces, the potentials for its size corrections and the perfect cell's levels are all our DFT code's. VASP's runs give only the shapes and heights of the defect's orbitals, which decide whether a state counts, and the atoms' shares of the spin.", "As the Fermi level rises through the gap, the defect's charge goes from +2 to +1, then 0. (+1/0) lies 1.04 eV above the valence-band top and 0.21 eV below the conduction-band bottom. No negative state was found to be stable in the gap (though the crossing (0/−1) lies only 0.04 eV inside the conduction band).", "At a charge of +2, with one unpaired electron, its 2 nearest Mg (at first 2.95 Å away) move about 0.2 Å outwards, and its 4 nearest Ba (at first 3.43 to 3.53 Å away) move by up to 0.3 Å outwards and 0.1 Å inwards. At a charge of +1, its 2 nearest Mg (at first 2.95 Å away) move about 0.05 Å inwards, and its 4 nearest Ba (at first 3.43 to 3.53 Å away) move by up to 0.1 Å outwards and 0.2 Å inwards. At a charge of 0, with one unpaired electron and 56% of the atoms' spin on two Mg, three Ba and one Bi, its 2 nearest Mg (at first 2.95 Å away) move about 0.15 Å inwards, and its 4 nearest Ba (at first 3.43 to 3.53 Å away) move by up to 0.3 Å inwards.", "Another form of this crystal is 1 meV per atom lower, so this one may be unstable to a distortion that this supercell can't hold.", "Separate calculations, on this crystal or similar ones, suggest that, at a charge of +3 or +2, the vacancy may have a lower structure than this search found, in which an atom of another element has left its own site for the empty one. So the values that this is estimated to change most aren't given, and others may be off by some tenths of an eV. The other values and notes are for the structures that were found, which may persist behind a barrier that wasn't calculated."]}, "run_times": {"this_property": ["Our DFT code, r²SCAN DFPT permittivity and Born charges with their ground state (10 atoms, 60 k-points, 225-point k-mesh for the density and further k-points of its own for the field's response): 76 s on 16 vCPUs (AMD EPYC).", "Our DFT code, RPA@r²SCAN dielectric matrix at one q-point with its ground state (10 atoms, 3 k-points, 1,620 empty bands, 150 eV screening cutoff): 76 s on 16 vCPUs (AMD EPYC).", "Our DFT code, DD-RSH-CAM single point (10 atoms, 48 k-points): 94 s on 32 vCPUs (AMD EPYC).", "Our DFT code, DD-RSH-CAM's screened stand-in single point with band energies (10 atoms, 48 k-points, bands at 2 k-points): 2.0 min on 32 vCPUs (AMD EPYC).", "Our DFT code, r²SCAN single point, 2 runs (10 atoms): 15 s (24 k-points) and 37 s (144 k-points) on 4 vCPUs (AMD EPYC).", "Our DFT code, r²SCAN single point with band energies, 2 runs (10 atoms, 24 k-points): 18 s (bands at 9 k-points) and 37 s (bands at 47 k-points) on 4 vCPUs (AMD EPYC).", "Our DFT code, HSE06 single point with band energies (10 atoms, 48 k-points, bands at 2 k-points): 1.8 min on 32 vCPUs (AMD EPYC).", "Our DFT code, r²SCAN single point with band energies (10 atoms, 48 k-points, bands at 4 k-points): 18 s on 4 vCPUs (AMD EPYC).", "Our DFT code, r²SCAN DFPT Γ-point phonons, permittivity and Born charges with their ground state (10 atoms, 60 k-points, 225-point k-mesh for the density and further k-points of its own for the field's response): 2.5 min on 16 vCPUs (AMD EPYC).", "pydefect, finite-size charge corrections, 18 runs: 2 to 4 s each on 4 vCPUs (AMD EPYC), summing to 46 s.", "Our DFT code, DD-RSH-CAM single point of a supercell, 5 runs (1 k-point): from 1.8 min (50 atoms) to 17 min (49 atoms, spin-polarised) on 4 vCPUs (Intel Xeon), summing to 40 min.", "Its runs, timed or not, include those on the perfect crystal, and the semilocal search for the defect's structures."]}}